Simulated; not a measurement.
{"formula": "NaTlOsCl6", "space_group": "C2", "property": "relaxed structure and formation energy", "method": {"name": "r²SCAN+rVV10", "program": "dft"}, "notes": ["A learned potential took the relaxation's first steps, and DFT finished it. No distortion of lower symmetry was looked for, except any that an order of spins or orbitals brings, so the crystal may be unstable against one.", "The values with spin–orbit coupling rest on a further run, with no atom moved and the spins started along c. All the others leave it out.", "The hull is built from a list of measured and predicted phases of these elements, in the same method. Most of those were relaxed by a learned potential and then loosely by DFT, which in a few left the potential's cell as it was.", "In our tests the cohesive energies of 22 transition metals missed by 0.4 eV per atom on average, and a compound carries its elements' errors in proportion.", "Without spin–orbit coupling, which lowers free atoms of Tl, Pb, Bi and Po, the cohesive energy is too high.", "A label such as Cl1 counts that element's sites, in the structure's order.", "The formation energy is relative to bcc Na, hcp Tl, hcp Os and Cl₂ molecules.", "Our list of phases has no other structure of this formula, so none was compared.", "Its gap is called direct or indirect in the zone of the magnetic cell, which is twice as large as the crystal's primitive cell and folds its bands.", "Without a U, the gap in r²SCAN+rVV10 of a compound with moments on an open d shell can be several times too narrow.", "The magnetic orders were compared without spin–orbit coupling, which is strong on Os, and can change which is lowest.", "r²SCAN+rVV10 can choose the wrong magnetic order, or give one to a crystal that really has none."], "caution": "Some of these results are doubtful; see the notes after them.", "structure": {"cell": {"a": 6.997, "b": 11.164, "c": 6.452, "beta": 91.85}, "sites": [["Na", "2a", 0, 0, 0], ["Tl", "2b", 0, 0.3127, 0.5], ["Os", "2a", 0, 0.6489, 0], ["Cl", "4c", 0.1437, 0.7995, 0.2018], ["Cl", "4c", 0.1597, 0.5054, 0.2039], ["Cl", "4c", 0.2453, 0.1417, 0.2292]], "relaxed_in": "r²SCAN+rVV10", "before_relaxation": {"source": "a calculated one from the Alexandria database", "space_group": "P312", "cell": {"a": 6.892, "c": 6.653}, "sites": [["Na", "1a", 0, 0, 0], ["Tl", "1d", "1/3", "2/3", 0.5], ["Os", "1e", "2/3", "1/3", 0], ["Cl", "6l", 0.3833, 0.0605, 0.7948]]}}, "values": {"formation_energy_eV_per_atom": -1.101, "energy_above_hull_meV_per_atom": 74, "cohesive_energy_eV_per_atom": 3.32, "band_gap_eV": 0.36, "gap_is_direct": false, "least_direct_gap_eV": 0.47, "density_g_per_cm3": 4.16, "volume_Å3_per_atom": 27.99, "magnetic_order": "antiferromagnetic", "kind_of_order_is_decided_in_this_method": true, "net_moment_μB_per_formula_unit": 0.0, "formation_energy_with_spin_orbit_eV_per_atom": -1.091, "band_gap_with_spin_orbit_eV": 0.28, "dimensions_of_bonding": 3, "is_polar": true, "nearest_neighbours_Å": {"Os–Cl": 2.33, "Na–Cl": 2.73, "Tl–Cl": 3.1}, "neighbours": {"Na": "6 Cl (2 at 2.73 and 4 at 2.76 Å) [NaCl₆ octahedron, angles 72 to 109°]", "Tl": "6 Cl (2 at 3.10, 2 at 3.11 and 2 at 3.14 Å) [TlCl₆ octahedron, angles 82 to 105°]", "Os": "6 Cl (2 at 2.33, 2 at 2.34 and 2 at 2.35 Å) [OsCl₆ octahedron]", "Cl1": "1 Os at 2.33 Å, 1 Na at 2.76 Å and 1 Tl at 3.10 Å", "Cl2": "1 Os at 2.34 Å, 1 Na at 2.76 Å and 1 Tl at 3.11 Å", "Cl3": "1 Os at 2.35 Å, 1 Na at 2.73 Å and 1 Tl at 3.14 Å"}, "shortest_distances_of_other_pairs_Å": {"Na–Os": 3.87}, "lowest_mixture_of_other_formulas": [{"formula": "Na2OsCl6", "space_group": "P2_1/c", "share_of_atoms": 0.5, "formation_energy_eV_per_atom": -1.344, "structure_is_from": "Alexandria"}, {"formula": "Tl2OsCl6", "space_group": "I4/mmm", "share_of_atoms": 0.5, "formation_energy_eV_per_atom": -1.005, "structure_is_by_analogy": true}], "energy_above_that_mixture_meV_per_atom": 74}, "notes_on_the_results": {"notes": ["The crystal's relaxation began in space group P312 with 9 atoms in the primitive cell, and didn't keep that symmetry.", "Through its 6 Cl, Na shares edges with 3 Os, and corners with 6 Tl. Through its 6 Cl, Tl shares corners with 6 Na and 6 Os. Through its 6 Cl, Os shares edges with 3 Na, and corners with 6 Tl.", "Spin–orbit coupling changes the gap by at most a third, and on average narrows the direct gaps by under a third of the least one, so the bands are taken not to be inverted by it."], "on_the_method": {"known_error": "On compounds with a large volume per atom in our tests, it missed measured formation enthalpies by 0.06 eV per atom and volumes by 1.7% on average. Its competing phases and elements may have used any of our builds. Put on one zero, their energies agreed within 0.13 meV per atom in nine of ten, but about one magnetic run in fifty ended in another state."}}, "run_times": {"relaxation_and_ground_state": ["The learned potential PET-MAD, first guess at the structure, which DFT may not use (9 atoms): 10 s on 4 vCPUs (AMD EPYC).", "r²SCAN+rVV10 single point, 4 runs (9 atoms): from 10 s (96 k-points, light settings) to 23 s (96 k-points, spin-polarised, light settings) on 4 vCPUs, summing to 73 s.", "r²SCAN+rVV10 single point, 8 runs (spin-polarised): from 7 s (9 atoms, 192 k-points) to 61 s (36 atoms, 24 k-points, light settings) on 16 vCPUs, summing to 3.6 min.", "r²SCAN+rVV10 relaxation, 5 runs (spin-polarised): from 13 s (9 atoms, 150 k-points, 2 steps) to 3.0 min (18 atoms, 45 k-points, 18 steps) on 16 vCPUs, summing to 4.9 min.", "r²SCAN+rVV10 single point with band energies, 3 runs (18 atoms, spin-polarised): from 10 s (24 k-points, bands at 11 k-points) to 26 s (105 k-points, bands at 80 k-points) on 16 vCPUs (AMD EPYC), summing to 50 s.", "r²SCAN+rVV10+SOC single point with band energies, 2 runs (18 atoms, 24 k-points): 21 s (with a search for the band edges over many further k-points) and 41 s (bands at 11 k-points) on 16 vCPUs.", "Together these used 2.9 vCPU-hours."]}}